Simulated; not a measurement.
{"formula": "Sc3CoGa5", "space_group": "Amm2", "property": "electric field gradients and quadrupole couplings", "method": {"name": "r²SCAN", "program": "dft", "known_error": "In our tests on 74 crystals, none a known magnet or with a U, 83 quadrupole couplings lay typically 10% from the measured ones, but small ones can be far off, and in four salts with nearly degenerate d orbitals Fe's Mössbauer splittings were mostly 1.6 to 3 times too large."}, "notes": ["The gradients are for atoms at rest. Vzz is the tensor's principal value of largest size. A coupling is the size of eQVzz/h, for the isotope's tabulated quadrupole moment Q (Stone, IAEA, INDC(NDS)-0833, 2021). A site's number counts its element's sites in the structure's order.", "The gradients are those of the magnetic state, whose order, uneven filling of the orbitals or slight distortion can give a site a gradient or an asymmetry that the structure's symmetry forbids. Where it makes a site's atoms differ, the largest is given. An NQR line leaves out the hyperfine field of that order, which would split it.", "The remaining notes are on the crystal's structure and ground state.", "r²SCAN puts the magnetic metals Cr, Fe and Co too low in energy beside many of their compounds, so one that has been made can seem unstable, most of all where that element is among its competing phases."], "caution": "Some of these results are doubtful; see the notes after them.", "values": {"sites": {"Sc1": {"Vzz_1e21_V_per_m2": 2.68, "asymmetry": 0.45, "isotope": "45Sc", "quadrupole_coupling_size_MHz": 14.2, "highest_NQR_line_MHz": 2.99}, "Sc2": {"Vzz_1e21_V_per_m2": -3.39, "asymmetry": 0.27, "isotope": "45Sc", "quadrupole_coupling_size_MHz": 18.0, "highest_NQR_line_MHz": 3.84}, "Co": {"Vzz_1e21_V_per_m2": -1.91, "asymmetry": 0.69, "isotope": "59Co", "quadrupole_coupling_size_MHz": 19.4, "highest_NQR_line_MHz": 3.95}, "Ga1": {"Vzz_1e21_V_per_m2": -3.42, "asymmetry": 0.89, "Vzz_axis": "along a", "isotope": "69Ga", "quadrupole_coupling_size_MHz": 14.1, "highest_NQR_line_MHz": 7.94}, "Ga2": {"Vzz_1e21_V_per_m2": -3.82, "asymmetry": 0.62, "Vzz_axis": "at 83° to its shortest bond (to Ga)", "isotope": "69Ga", "quadrupole_coupling_size_MHz": 15.8, "highest_NQR_line_MHz": 8.38}, "Ga3": {"Vzz_1e21_V_per_m2": 6.13, "asymmetry": 0.92, "Vzz_axis": "at 87° to its shortest bond (to Co)", "isotope": "69Ga", "quadrupole_coupling_size_MHz": 25.3, "highest_NQR_line_MHz": 14.4}}}, "structure": {"cell": {"a": 4.085, "b": 11.761, "c": 6.337}, "sites": [["Sc", "2a", 0, 0, 0], ["Sc", "4d", 0, 0.2156, 0.3367], ["Co", "2b", 0.5, 0, 0.3137], ["Ga", "2a", 0, 0, 0.5171], ["Ga", "4e", 0.5, 0.1293, 0.6468], ["Ga", "4e", 0.5, 0.1557, 0.0544]], "relaxed_in": "r²SCAN", "starting_structure": "a calculated one from the Materials Project"}, "ground_state": {"method": "r²SCAN", "program": "dft", "energy_above_hull_meV_per_atom": 49, "magnetic_order": "antiferromagnetic"}, "repeats": [{"of": "a calculation of field gradients", "report": ["It gave no result. The electrons did not reach self-consistency."]}], "notes_on_the_results": {"notes": ["By Löwdin's projections, Ga1's p orbital along the axis of Vzz holds 0.79 electrons, and the two across it 0.82 each on average; Ga2's p orbital along the axis of Vzz holds 0.84 electrons, and the two across it 0.77 each on average; Ga3's p orbital along the axis of Vzz holds 0.78 electrons, and the two across it 0.95 each on average. These counts move charge from anions to cations, so they compare only between sites with like neighbours, and to about 0.03 electron. In our tests an imbalance of under 0.2 electron followed the gradient poorly.", "At Sc1, Sc2 and Co, a coarser mesh of k-points may change the gradient by up to a quarter, or by 0.04 × 10²¹ V/m² where it is small.", "Where the asymmetry is near 1, Vzz's sign and axis say little.", "The remaining notes are on the crystal's structure and ground state.", "The crystal lies 49 meV per atom above another structure of this formula, one built by analogy with a form of Lu₃CoGa₅, in space group P-62m.", "Only some starts reach its moments, and DFT often gives such a metal moments that the real one lacks, so this one's may not be real."]}, "run_times": {"this_property": ["r²SCAN single point with electric field gradients, 2 runs (18 atoms, spin-polarised): 1.8 min (320 k-points) and 3.3 min (600 k-points) on 16 vCPUs (Intel Xeon).", "r²SCAN single point (18 atoms, 320 k-points, spin-polarised): 99 s on 16 vCPUs (Intel Xeon).", "Together these used 1.8 vCPU-hours."]}}